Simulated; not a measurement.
{"formula": "SrZnAsF", "space_group": "P4/nmm", "property": "large polarons", "method": {"name": "r²SCAN, by Fröhlich's model and Feynman's solution of it, from the band masses, the Born charges and the vibrations at Γ", "program": "dft", "known_error": "In our tests on six simple semiconductors and halides, the electrons' coupling lay within 20% of the value that follows from measurements in five (listed by Devreese, arXiv:cond-mat/0004497) and was half of it in CuCl (whose measured phonon we took from memory), and holes, edges of d or f bands and compounds of Pb, Bi or Po weren't tested."}, "notes": ["Spin–orbit coupling is left out. Where the edge is made of the p, d or f levels of As, it can change a mass severalfold, and the other values change with the mass.", "Masses are in electron masses, at the polar phonons' energy from each band edge, and α is the Fröhlich coupling. The model leaves out short-range forces, which can trap a carrier whatever its α."], "caution": "Some of these results are doubtful; see the notes after them.", "values": {"electron_frohlich_coupling": 1.05, "electron_polaron_binding_meV": 34, "electron_polaron_mass_m_e": 0.3, "hole_frohlich_coupling": null, "hole_polaron_binding_meV": null, "hole_polaron_mass_m_e": null, "mean_longitudinal_polar_phonon_meV": 31}, "structure": {"origin_choice": 2, "cell": {"a": 4.099, "c": 9.124}, "sites": [["Sr", "2c", 0.25, 0.25, 0.3468], ["Zn", "2a", 0.75, 0.25, 0], ["As", "2c", 0.25, 0.25, 0.8318], ["F", "2b", 0.75, 0.25, 0.5]], "relaxed_in": "r²SCAN", "starting_structure": "a calculated one from the Materials Project"}, "ground_state": {"method": "r²SCAN", "program": "dft", "energy_above_hull_meV_per_atom": 0, "magnetic_order": "none"}, "notes_on_the_results": {"notes": ["ε∞ is 6.84 and ε₀ is 15.7, and 1/ε∞ − 1/ε₀, as a mean over directions, is 0.0859. The longitudinal polar modes that screen most lie between 21 and 44 meV.", "Electrons, at Γ: the conductivity mass is 0.24, and α uses ⟨√m⟩² = 0.29. Summed over the polar modes, α is 1.05, and with a mean phonon of 32 meV the length √(ħ/2mω) is 20.4 Å. The polaron is bound by 33.7 meV, and its mass is 0.30. With the band's anisotropy, the coupling is taken to add to the polaron's mass as α = 1.25 would in a round band. By direction and band, the masses run from about 0.16 to 1.7 or more, so one mass stands for them only roughly.", "Holes, at Γ: their bands are flat in some direction, so they have no mass, and the model doesn't apply.", "With so narrow a calculated gap, ε∞ and a light band's mass can be far off, and the polarons' values with them.", "The remaining notes are on the crystal's structure and ground state.", "At its size, the gap in r²SCAN is typically 20 to 40% too narrow, by our tests, and can be under half the real one."]}, "run_times": {"this_property": ["r²SCAN DFPT Γ-point phonons, permittivity and Born charges with their ground state (8 atoms, 144 k-points, 1,152-point k-mesh for the density and further k-points of its own for the field's response): 74 s on 16 vCPUs (AMD EPYC).", "r²SCAN single point with band energies (8 atoms, 64 k-points, bands at 49 k-points): 10 s on 4 vCPUs (AMD EPYC).", "Together these used 20 vCPU-minutes."]}}